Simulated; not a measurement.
{"formula": "Rb2LiMnH6", "space_group": "P-3m1", "property": "band gap", "method": {"name": "HSE06, without phonons or spin–orbit coupling", "program": "dft", "known_error": "In our tests on 44 magnetic insulators of 3d metals, HSE06 missed the measured gap, mostly an edge of absorption, by 0.7 eV on average, and was usually too wide."}, "notes": ["The least direct gap is taken within one spin.", "Excitations within a partly filled d shell can absorb light far below this gap.", "The remaining notes are on the crystal's structure and ground state.", "r²SCAN can choose the wrong magnetic order, or give one to a crystal that really has none."], "caution": "The crystal's structure or ground state is in some doubt; see the notes after the results.", "values": {"band_gap_eV": 2.85, "gap_type": "indirect", "valence_top_at": "K", "conduction_bottom_at": "L", "least_direct_gap_eV": 2.91, "least_direct_gap_at": "L"}, "structure": {"cell": {"a": 5.906, "c": 4.868}, "sites": [["Rb", "2d", "1/3", "2/3", 0.2514], ["Li", "1a", 0, 0, 0], ["Mn", "1b", 0, 0, 0.5], ["H", "6i", 0.1313, 0.8687, 0.7036]], "relaxed_in": "r²SCAN", "starting_structure": "a calculated one, made by putting other elements into a structure from the Materials Project or the Crystallography Open Database and relaxing it with the learned potential PET-OMat"}, "ground_state": {"method": "r²SCAN", "program": "dft", "energy_above_hull_meV_per_atom": 0, "band_gap_eV": 0.81, "magnetic_order": "ferromagnetic", "kind_of_order_is_decided_in_this_method": false}, "notes_on_the_results": {"notes": ["Both edges belong to the minority spin.", "The remaining notes are on the crystal's structure and ground state.", "The magnetic order is undecided, since the lowest states are too close to rank with confidence.", "The gap depends on the order: in r²SCAN and on the same k-points, another state, with opposed spins and no net moment, has a gap that is 0.05 eV wider."]}, "run_times": {"this_property": ["HSE06 single point with band energies (10 atoms, 60 k-points, bands at 4 k-points, spin-polarised): 10 s on 16 vCPUs (AMD EPYC)."]}}